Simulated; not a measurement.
{"formula": "RbAgBe2F6", "space_group": "C2/c", "property": "orbital make-up of the electronic states", "method": {"name": "r²SCAN, with Löwdin's projections of the states", "program": "our DFT code", "known_error": "In our tests on 61 crystals, our DFT code and VASP agreed within 0.05 eV on a centre and 1 point on a share nine times in ten, but another choice of orbitals often changes a share by 10 to 60% of itself, and typically moves a centre by 0.1 eV, or by 0.3 for an early metal's d and 0.7 for a metal's p."}, "notes": ["Our DFT code projects the states on free atoms' orbitals, made orthogonal by Löwdin's method, and our own script averages over energy, so counts and shares are approximate.", "A shell's centre is the mean energy of the middle 80% of its filled states, over all its element's atoms, and its marks are the means around their 10% and 90% points. Its count includes its share of the bonds, so a formally empty shell has one too.", "What a shell has below the lowest energy that is counted, as in the 2s bands of N, O and F, is left out, so its count can be short.", "Energies are from the valence-band top, and states are counted down to −12 eV, or −17 for Rb 4p. A shell may have gaps between its marks, so its centre is a mean and needn't be a level. Weight in a distant band can pull a mark far out, and the centre too.", "The shares of the highest filled and the lowest empty state are means over any states that are degenerate with them. Those within 0.3 eV can differ, since a flatter band nearby can outweigh that state.", "These states are calculated without spin–orbit coupling, which would split Rb 4p.", "The remaining notes are on the crystal's structure and ground state.", "r²SCAN puts Cu's and Ag's filled d levels too high, so such a compound's gap is typically 1 to 2 eV too narrow, and can close."], "caution": "Some of these results are doubtful; see the notes after them.", "structure": {"cell": {"a": 10.26, "b": 10.534, "c": 5.03, "beta": 94.84}, "sites": [["Rb", "4e", 0, 0.1857, 0.25], ["Ag", "4e", 0, 0.6033, 0.25], ["Be", "8f", 0.2188, 0.0818, 0.7812], ["F", "8f", 0.1329, 0.4134, 0.1953], ["F", "8f", 0.148, 0.2076, 0.7588], ["F", "8f", 0.17, 0.0034, 0.0268]], "relaxed_in": "r²SCAN", "starting_structure": "a calculated one from the Alexandria database"}, "values": {"filled_shells": {"Rb 4p": {"electrons_per_atom": 5.9, "centre_eV": -8.55, "lower_mark_eV": -8.6, "upper_mark_eV": -7.8}, "Ag 4d": {"electrons_per_atom": 10.0, "centre_eV": -0.6, "lower_mark_eV": -2.1, "upper_mark_eV": -0.1}, "F 2p": {"electrons_per_atom": 5.7, "centre_eV": -3.8, "lower_mark_eV": -5.9, "upper_mark_eV": -2.4}}, "shares_within_0.3_eV_of_the_valence_band_top_percent": {"Ag 4d": 84, "F 2p": 14, "the rest": 1}, "shares_within_0.3_eV_of_the_conduction_band_bottom_percent": {"F 2p": 7, "Ag 4d": 1, "the rest": 93}, "shares_of_the_highest_filled_state_percent": {"Ag 4d": 80, "F 2p": 19, "the rest": 1}, "shares_of_the_lowest_empty_state_percent": {"F 2p": 5, "Ag 4d": 1, "the rest": 95}}, "ground_state": {"method": "r²SCAN", "program": "our DFT code", "energy_above_hull_meV_per_atom": 13, "magnetic_order": "none"}, "notes_on_the_results": {"notes": ["The highest energy at which Rb 4p holds most of the states is −8.42 eV, and the next band begins 1.05 eV above that.", "The rest of the states lies in shells that aren't named, such as most elements' outer s, or in no orbital, as between the atoms. At the conduction-band bottom it is so large that the named shells are a poor description. Most metals' empty p shells aren't projected on, so their neighbours' counts and shares take in part of that weight."]}, "run_times": {"this_property": ["Our DFT code, r²SCAN single point with density of states (20 atoms, 80 k-points, 704-point k-mesh for the density of states): 35 s on 16 vCPUs (Intel Xeon)."]}}